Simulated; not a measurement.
{"formula": "CoAuTe2", "space_group": "R-3m", "property": "optical response and colour of a metal", "method": {"name": "r²SCAN", "program": "dft", "known_error": "In our tests on 21 metals, its reflectance near 633 nm missed the measured one by 4 percentage points in the median, but by 19 to 28 in copper, TiN and AuAl₂, and in an earlier test by 38 in VN."}, "notes": ["The spectrum is that of independent particles, without local fields or spin–orbit coupling. The free electrons' damping isn't calculated, but taken as 0.1 eV. The transitions between bands are smeared by 0.1 eV, and their lifetimes, which would smooth peaks and dips, are left out.", "A reflectance is a flat surface's at normal incidence, and the colour is that of its mirror reflection in daylight. They and ε are means over polarisations. The film is free-standing and has that mean ε, and the sunlight is AM1.5G. The sphere is far smaller than the wavelength, and a value for a range is a mean over photon energy. The dip is the lowest clear local minimum from 390 to 750 nm, and its place is only rough.", "r²SCAN puts the filled d bands of Au too high, so any transitions from them begin too low, in a true metal by some tenths of an eV. These are the figures of the magnetic order that is given, and can change much with that order. The plasma energy and colour can be far off if the moments are false.", "The lowest plasmon is taken as the first energy at which ε₁ rises through zero with an ε₂ under 2, or under 5 if that zero is sharp. The strongest peak of energy loss can lie far higher. Over 8 eV ε₁ often grazes zero, so the plasmon can be many eV wide, and another zero could have counted. Its energy hasn't been tested against measurement."], "caution": "The crystal's structure or ground state is in some doubt; see the notes after the results.", "values": {"unscreened_plasma_energy_of_free_electrons_eV": 1.93, "polarisation_of_plasmon_and_onset": "none, as they are those of the mean ε", "lowest_plasmon_eV": 16.55, "interband_onset_eV": null, "reflectance_percent": {"450 nm": 38, "550 nm": 41, "633 nm": 43, "650 nm": 43}, "permittivity_at_633_nm": {"ε1": 12, "ε2": 15}, "dip_in_reflectance": {"wavelength_nm": 480, "reflectance_percent": 37}, "interband_ε2": {"0.5 eV": 0.77, "0.75 eV": 0.03, "1 eV": 1.9, "1.25 eV": 12, "1.5 eV": 14, "2 eV": 15, "3 eV": 11, "5 eV": 8.3}, "colour_CIELAB": {"L*": 70, "a*": 3, "b*": 4, "C*": 5}, "sunlight_absorbed_by_an_opaque_piece_percent": 60, "daylight_through_a_10_nm_film_percent": 33, "width_of_hyperbolic_range_eV": 0.0, "absorption_of_a_small_sphere_in_water_um2_per_um3": {"400 to 700 nm": 11, "700 to 1350 nm": 3.2}, "mean_interband_ε2_from_800_to_2500_nm": 5.7}, "structure": {"cell": {"a": 3.817, "c": 23.306}, "sites": [["Co", "3a", 0, 0, 0], ["Au", "3b", 0, 0, 0.5], ["Te", "6c", 0, 0, 0.3886]], "relaxed_in": "r²SCAN", "starting_structure": "a calculated one from the Alexandria database"}, "ground_state": {"method": "r²SCAN", "program": "dft", "energy_above_hull_meV_per_atom": 69, "magnetic_order": "ferromagnetic", "kind_of_order_is_decided_in_this_method": false}, "notes_on_the_results": {"notes": ["The mean ε₁ first rises through zero at 0.50 eV, but with an ε₂ of 3.7 that is too damped to count as a plasmon. With such a loss a zero counts only if its width is under a fifth of its energy, and this one's width is 0.11 eV, which depends on the assumed damping. The lowest zero that is sharp, or has little loss, is the plasmon at 16.55 eV. By axis, the lowest plasmons are: 0.52 eV across c and none under 8 eV (a zero at 0.44 eV is too damped) along c.", "Up to 8 eV, the mean ε₂ of the transitions between bands has local peaks of 14 at 1.4 eV, 15 at 2.0 eV and 15 at 3.2 eV. It is already over 1 at 0.3 eV, the lowest energy that is looked at, so no onset is given. But it falls under 1 higher up. Counting only energies below 5 eV, it stays there longest from 0.48 eV, and that stretch ends at 0.95 eV. A clear window, in which it stays under 1 just above the plasmon, is looked for only where the plasmon lies under 5 eV.", "At 633 nm, depending on the polarisation, it reflects 45% across c and 40% along c, a contrast of 4 points by the unrounded values.", "The absorption of a small sphere of it in water has no strong, clear peak between 0.5 and 5 eV, but rises to 51 μm² per μm³ by 5 eV. The sphere's plasmon needs ε₁ near −3.5 and a small ε₂.", "From 4.41 eV to 7.55 eV, ε₁ is negative for one polarisation and positive for another, and that is the widest of several such stretches. But to count as hyperbolic it has to be larger in size than ε₂ in both, and no such range is 0.05 eV wide. Within that stretch it comes nearest at 6.76 eV, where ε is 1.7 + 4.5i across c and −3.7 + 4.0i along c.", "The remaining notes are on the crystal's structure and ground state.", "DFT often gives a metal weak moments that the real one lacks, so this one's may not be real."]}, "run_times": {"this_property": ["r²SCAN single point with independent-particle optics (4 atoms, 2,700 k-points, 68 bands, k·p interpolation between the k-points, spin-polarised): 50 s on 16 vCPUs (AMD EPYC)."]}}